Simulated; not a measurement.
{"series": "Ions by the loss of O from COIₙ, in the gas", "what_changes": "the number of I ligands, n", "about": "These values are gathered from the members' own records, and the series may have further members that aren't given here. A pair of members is compared in the methods that have both. The methods disagree on it if two put it in opposite orders, each by more than any stated margin, and it's otherwise too close to tell if one is within that margin. Signs are counted likewise. A percentage is null where the mean size is within the margin. Agreement between methods doesn't show that they're right.", "quantities": [{"quantity": "the threshold at 0 K of dissociative attachment, with the electron on what is lost, in eV", "methods_and_checks": ["A threshold is the least energy that an electron has to bring for the parts at rest, with no barrier or resonance calculated, and a negative one means that the step gives out energy. Single points in PySCF, in a triple-zeta basis with diffuse functions (quadruple zeta for CCSD(T)), on ωB97X-D3(BJ) structures, with a shared spin–orbit shift and, unless the value is vertical, zero-point energy. A member may never have been made. Each ion has the lowest form that any start reached. Other isomers weren't searched for, and may lie lower. Thresholds of attachment aren't checked against measurements."], "members": [{"member": "e⁻ + CO → C + O⁻", "ωB97M-V": 9.66, "PBE0-D3(BJ)": 9.56, "r²SCAN-D4": 9.43, "B2GP-PLYP-D3(BJ)": 9.56, "CCSD(T)": 9.61}, {"member": "e⁻ + COI2 → CI2 + O⁻", "ωB97M-V": 5.95, "PBE0-D3(BJ)": 6.03, "r²SCAN-D4": 5.96, "B2GP-PLYP-D3(BJ)": 5.97, "CCSD(T)": 5.82}], "agreement": {"margin": 0.05, "all methods": {"on_each_member's_sign": {"agree": 2, "disagree": 0}, "on_each_pair's_order": {"agree": 1, "disagree": 0}}, "PBE0-D3(BJ) against ωB97M-V": {"on_each_member's_sign": {"agree": 2, "disagree": 0}, "on_each_pair's_order": {"agree": 1, "disagree": 0}, "mean_difference": -0.01, "mean_absolute_difference_as_percent_of_the_mean_size": 1.2, "mean_absolute_difference_in_changes_between_members_as_percent_of_their_mean_size": 4.9}, "r²SCAN-D4 against ωB97M-V": {"on_each_member's_sign": {"agree": 2, "disagree": 0}, "on_each_pair's_order": {"agree": 1, "disagree": 0}, "mean_difference": -0.11, "mean_absolute_difference_as_percent_of_the_mean_size": 1.5, "mean_absolute_difference_in_changes_between_members_as_percent_of_their_mean_size": 6.5}, "B2GP-PLYP-D3(BJ) against ωB97M-V": {"on_each_member's_sign": {"agree": 2, "disagree": 0}, "on_each_pair's_order": {"agree": 1, "disagree": 0}, "mean_difference": -0.04, "mean_absolute_difference_as_percent_of_the_mean_size": 0.8, "mean_absolute_difference_in_changes_between_members_as_percent_of_their_mean_size": 3.2}, "CCSD(T) against ωB97M-V": {"on_each_member's_sign": {"agree": 2, "disagree": 0}, "on_each_pair's_order": {"agree": 1, "disagree": 0}, "mean_difference": -0.09, "mean_absolute_difference_as_percent_of_the_mean_size": 1.2, "mean_absolute_difference_in_changes_between_members_as_percent_of_their_mean_size": 2.2}}}, {"quantity": "the threshold at 0 K of dissociative ionisation, in eV", "methods_and_checks": ["A threshold is the least energy that an electron has to bring for the parts at rest, with no barrier or resonance calculated, and a negative one means that the step gives out energy. Single points in PySCF, in a triple-zeta basis with diffuse functions (quadruple zeta for CCSD(T)), on ωB97X-D3(BJ) structures, with a shared spin–orbit shift and, unless the value is vertical, zero-point energy. A member may never have been made. Each ion has the lowest form that any start reached. Other isomers weren't searched for, and may lie lower. The check that follows covers only the members that are marked as within it. On 16 measured thresholds of dissociative ionisation (of halomethanes, three hydrides and three carbonyls), ωB97M-V is off by a mean of 0.25 eV (2.1%), which passes the limit of 3% that was set beforehand, as do its trends."], "members": [{"member": "e⁻ + CO → C⁺ + O + 2 e⁻", "ωB97M-V": 22.43, "PBE0-D3(BJ)": 22.43, "r²SCAN-D4": 22.58, "B2GP-PLYP-D3(BJ)": 22.26, "CCSD(T)": 22.2}, {"member": "e⁻ + COI2 → CI2⁺ + O + 2 e⁻", "ωB97M-V": 15.61, "PBE0-D3(BJ)": 15.41, "r²SCAN-D4": 15.42, "B2GP-PLYP-D3(BJ)": 15.35, "CCSD(T)": 15.37}], "agreement": {"margin": 0.05, "all methods": {"on_each_member's_sign": {"agree": 2, "disagree": 0}, "on_each_pair's_order": {"agree": 1, "disagree": 0}}, "PBE0-D3(BJ) against ωB97M-V": {"on_each_member's_sign": {"agree": 2, "disagree": 0}, "on_each_pair's_order": {"agree": 1, "disagree": 0}, "mean_difference": -0.1, "mean_absolute_difference_as_percent_of_the_mean_size": 0.5, "mean_absolute_difference_in_changes_between_members_as_percent_of_their_mean_size": 2.9}, "r²SCAN-D4 against ωB97M-V": {"on_each_member's_sign": {"agree": 2, "disagree": 0}, "on_each_pair's_order": {"agree": 1, "disagree": 0}, "mean_difference": -0.02, "mean_absolute_difference_as_percent_of_the_mean_size": 0.9, "mean_absolute_difference_in_changes_between_members_as_percent_of_their_mean_size": 5.0}, "B2GP-PLYP-D3(BJ) against ωB97M-V": {"on_each_member's_sign": {"agree": 2, "disagree": 0}, "on_each_pair's_order": {"agree": 1, "disagree": 0}, "mean_difference": -0.215, "mean_absolute_difference_as_percent_of_the_mean_size": 1.1, "mean_absolute_difference_in_changes_between_members_as_percent_of_their_mean_size": 1.3}, "CCSD(T) against ωB97M-V": {"on_each_member's_sign": {"agree": 2, "disagree": 0}, "on_each_pair's_order": {"agree": 1, "disagree": 0}, "mean_difference": -0.235, "mean_absolute_difference_as_percent_of_the_mean_size": 1.2, "mean_absolute_difference_in_changes_between_members_as_percent_of_their_mean_size": 0.1}}}, {"quantity": "the threshold at 0 K of dissociative attachment, with the electron on what remains, in eV", "methods_and_checks": ["A threshold is the least energy that an electron has to bring for the parts at rest, with no barrier or resonance calculated, and a negative one means that the step gives out energy. Single points in PySCF, in a triple-zeta basis with diffuse functions (quadruple zeta for CCSD(T)), on ωB97X-D3(BJ) structures, with a shared spin–orbit shift and, unless the value is vertical, zero-point energy. A member may never have been made. Each ion has the lowest form that any start reached. Other isomers weren't searched for, and may lie lower. Thresholds of attachment aren't checked against measurements."], "members": [{"member": "e⁻ + CO → C⁻ + O", "ωB97M-V": 9.8, "PBE0-D3(BJ)": 9.51, "r²SCAN-D4": 9.43, "B2GP-PLYP-D3(BJ)": 9.76, "CCSD(T)": 9.76}, {"member": "e⁻ + COI2 → CI2⁻ + O", "ωB97M-V": 5.21, "PBE0-D3(BJ)": 5.09, "r²SCAN-D4": 5.1, "B2GP-PLYP-D3(BJ)": 5.14, "CCSD(T)": 5.03}], "agreement": {"margin": 0.05, "all methods": {"on_each_member's_sign": {"agree": 2, "disagree": 0}, "on_each_pair's_order": {"agree": 1, "disagree": 0}}, "PBE0-D3(BJ) against ωB97M-V": {"on_each_member's_sign": {"agree": 2, "disagree": 0}, "on_each_pair's_order": {"agree": 1, "disagree": 0}, "mean_difference": -0.205, "mean_absolute_difference_as_percent_of_the_mean_size": 2.7, "mean_absolute_difference_in_changes_between_members_as_percent_of_their_mean_size": 3.7}, "r²SCAN-D4 against ωB97M-V": {"on_each_member's_sign": {"agree": 2, "disagree": 0}, "on_each_pair's_order": {"agree": 1, "disagree": 0}, "mean_difference": -0.24, "mean_absolute_difference_as_percent_of_the_mean_size": 3.2, "mean_absolute_difference_in_changes_between_members_as_percent_of_their_mean_size": 5.7}, "B2GP-PLYP-D3(BJ) against ωB97M-V": {"on_each_member's_sign": {"agree": 2, "disagree": 0}, "on_each_pair's_order": {"agree": 1, "disagree": 0}, "mean_difference": -0.055, "mean_absolute_difference_as_percent_of_the_mean_size": 0.7, "mean_absolute_difference_in_changes_between_members_as_percent_of_their_mean_size": 0.7}, "CCSD(T) against ωB97M-V": {"on_each_member's_sign": {"agree": 2, "disagree": 0}, "on_each_pair's_order": {"agree": 1, "disagree": 0}, "mean_difference": -0.11, "mean_absolute_difference_as_percent_of_the_mean_size": 1.5, "mean_absolute_difference_in_changes_between_members_as_percent_of_their_mean_size": 3.1}}}]}